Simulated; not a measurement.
{"formula": "La2RhS", "space_group": "Cmcm", "property": "optical response and colour of a metal", "method": {"name": "r²SCAN+rVV10", "program": "dft", "known_error": "In our tests on 21 metals, its reflectance near 633 nm missed the measured one by 4 percentage points in the median, but by 19 to 28 in copper, TiN and AuAl₂, and in an earlier test by 38 in VN."}, "notes": ["The spectrum is that of independent particles, without local fields or spin–orbit coupling. The free electrons' damping isn't calculated, but taken as 0.1 eV. The transitions between bands are smeared by 0.1 eV, and their lifetimes, which would smooth peaks and dips, are left out.", "A reflectance is a flat surface's at normal incidence, and the colour is that of its mirror reflection in daylight. They and ε are means over polarisations. The film is free-standing and has that mean ε, and the sunlight is AM1.5G. The sphere is far smaller than the wavelength, and a value for a range is a mean over photon energy.", "r²SCAN+rVV10 misplaces the f levels of La, so the transitions from or to them are unreliable.", "The lowest plasmon is taken as the first energy at which ε₁ rises through zero with an ε₂ under 2, or under 5 if that zero is sharp. The strongest peak of energy loss can lie far higher. Over 8 eV ε₁ often grazes zero, so the plasmon can be many eV wide, and another zero could have counted. Its energy hasn't been tested against measurement."], "values": {"unscreened_plasma_energy_of_free_electrons_eV": 3.57, "least_unscreened_plasma_energy_over_polarisations_eV": 1.22, "polarisation_of_plasmon_and_onset": "along c", "lowest_plasmon_eV": 11.75, "interband_onset_eV": null, "reflectance_percent": {"450 nm": 43, "550 nm": 45, "633 nm": 47, "650 nm": 49}, "permittivity_at_633_nm": {"ε1": 0.31, "ε2": 12}, "interband_ε2": {"0.5 eV": 34, "0.75 eV": 29, "1 eV": 27, "1.25 eV": 22, "1.5 eV": 18, "2 eV": 12, "3 eV": 9.8, "5 eV": 6.8}, "colour_CIELAB": {"L*": 73, "a*": 2, "b*": 3, "C*": 4}, "sunlight_absorbed_by_an_opaque_piece_percent": 47, "daylight_through_a_10_nm_film_percent": 37, "width_of_hyperbolic_range_eV": 0.0, "absorption_of_a_small_sphere_in_water_um2_per_um3": {"400 to 700 nm": 21, "700 to 1350 nm": 6.7}, "mean_interband_ε2_from_800_to_2500_nm": 26}, "structure": {"cell": {"a": 4.016, "b": 23.484, "c": 4.184}, "sites": [["La", "4c", 0, 0.0633, 0.25], ["La", "4c", 0, 0.3166, 0.25], ["Rh", "4c", 0, 0.4544, 0.25], ["S", "4c", 0, 0.1895, 0.25]], "relaxed_in": "r²SCAN+rVV10", "starting_structure": "a calculated one from the Alexandria database"}, "ground_state": {"method": "r²SCAN+rVV10", "program": "dft", "energy_above_hull_meV_per_atom": 64, "magnetic_order": "none"}, "notes_on_the_results": {"notes": ["The free electrons' plasma energy is 3.57 eV (4.2 along a, 1.2 along b and 4.4 along c). The plasmon is given for light polarised along c, where the crystal conducts best. That polarisation's ε₁ first rises through zero at 2.53 eV, but with an ε₂ of 8.9 that is too damped to count as a plasmon. The lowest zero that is sharp, or has little loss, is the plasmon at 11.75 eV.", "For light polarised along c, the ε₂ of the transitions between bands is already over 1 at 0.3 eV, the lowest energy that is looked at, so no onset is given. A clear window, in which it stays under 1 just above the plasmon, is looked for only where the plasmon lies under 5 eV.", "At 633 nm, by axis, ε is −1.5 + 12i along a, 6.8 + 13i along b and −4.4 + 11i along c. Depending on the polarisation, it reflects 48% along a, 41% along b and 54% along c, a contrast of 13 points.", "The absorption of a small sphere of it in water has no strong, clear peak between 0.5 and 5 eV, but rises to 52 μm² per μm³ by 5 eV. The sphere's plasmon needs ε₁ near −3.5 and a small ε₂.", "From 0.3 eV, the lowest energy that is looked at, to 1.54 eV, ε₁ is negative for one polarisation and positive for another, and that is the widest of several such stretches. But to count as hyperbolic it has to be larger in size than ε₂ in both, and no such range is 0.05 eV wide. Within that stretch it comes nearest at 0.41 eV, where ε is −70 + 50i along a, 22 + 24i along b and −87 + 76i along c."]}, "run_times": {"this_property": ["r²SCAN+rVV10 single point with independent-particle optics (8 atoms, 432 k-points, 160 bands, k·p interpolation between the k-points): 3.4 min on 4 vCPUs (AMD EPYC)."]}}